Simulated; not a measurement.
{"material": "amorphous Ta₄₄Hf₃₂Y₂₄ oxide", "nominal_atomic_percent": {"Hf": 10.32, "O": 67.74, "Ta": 14.19, "Y": 7.74}, "how_its_cells_were_made": "The learned potential PET-MAD-S 1.6 cooled 6 melts of about 100 atoms (starting temperature 4300 to 4500 K) at 95 to 99 K/ps, with its pressure corrected to DFT's, to 45% of their starting temperature, and then to 300 K in a few ps. VASP, in r²SCAN+rVV10 without spin, then relaxed each glass's atoms and volume at 0 K. Springs kept the hot anions from pairing. So fast a quench leaves more disorder than a real glass has, and the composition may really crystallise or unmix.", "cell": "Number 2 of 6. One cell's values scatter about the glass's.", "atoms_in_the_cell": {"Hf": 10, "O": 67, "Ta": 14, "Y": 8}, "structure": {"method": "A learned potential's quench, last relaxed in r²SCAN+rVV10 by our DFT code.", "cubic_cell_side_angstrom": 10.979, "positions_angstrom": {"Hf": [[5.01, 5.84, 8.37], [0.32, 2.79, 5.33], [8.97, 8.99, 4.33], [2.52, 4.78, 10.63], [10.92, 0.45, 2.92], [6.93, 6.37, 3.61], [4.57, 10.25, 1.59], [5.43, 8.08, 5.87], [6.16, 0.65, 4.22], [2.67, 10.37, 4.53]], "O": [[3.39, 1.34, 2.08], [3.49, 10.53, 8.08], [4.53, 10.44, 3.59], [1.68, 8.9, 0.05], [0.43, 4.3, 6.93], [8.88, 4.66, 10.61], [4.69, 7.37, 9.73], [2.19, 8.43, 8.57], [1.33, 7.03, 2.43], [5.99, 9.18, 0.59], [5.99, 4.94, 9.96], [3.05, 4.17, 2.94], [3.99, 7.15, 7.08], [5.06, 2.46, 3.91], [3.51, 10.82, 10.9], [0.86, 0.63, 0.95], [0.82, 5.41, 9.82], [2.4, 3.29, 5.44], [1.54, 3.28, 0.64], [10.29, 2.36, 9.64], [7.67, 8.96, 8.7], [3.5, 8.61, 5.15], [3.43, 6.11, 0.71], [3.66, 0.88, 5.55], [7.25, 1.17, 10.48], [9.15, 10.41, 10.47], [7.66, 10.44, 4.09], [7.91, 7.95, 2.81], [10.4, 2.21, 3.58], [7.42, 7.72, 5.27], [6.08, 0.47, 8.51], [5.68, 10.12, 6.04], [3.28, 4.8, 8.74], [6.71, 3.26, 0.83], [3.99, 8.33, 1.83], [5.76, 4.37, 7.17], [7.86, 3.37, 8.16], [9.11, 3.02, 5.77], [1.59, 9.87, 2.87], [0.34, 10.28, 9.13], [1.63, 1.25, 4.01], [0.55, 7.17, 7.21], [6.46, 7.04, 7.44], [9.27, 8.9, 6.51], [8.89, 0.51, 7.88], [9.42, 1.25, 1.24], [6.41, 1.74, 6.06], [4.29, 2.22, 7.9], [8.12, 5.26, 2.25], [1.55, 9.64, 6.13], [9.19, 5.88, 6.58], [0.73, 1.58, 6.85], [7.28, 4.71, 4.82], [10.34, 10.58, 4.67], [1.77, 1.18, 9.64], [10.9, 4.63, 4.36], [10.32, 7.76, 0.51], [7.6, 2.08, 3.24], [10.25, 7.33, 4.49], [1.9, 6.52, 5.24], [5.13, 6.77, 4.39], [6.22, 0.42, 1.95], [7.14, 6.99, 0.11], [9.29, 6.84, 8.87], [5.66, 6.06, 1.95], [10.03, 9.53, 2.34], [3.89, 2.92, 10.59]], "Ta": [[2.62, 1.79, 0.4], [10.6, 0.8, 10.45], [2.27, 10.12, 9.52], [8.33, 7.5, 7.38], [10.96, 6.04, 5.61], [7.38, 5.11, 0.46], [7.52, 1.65, 1.38], [0.69, 8.52, 1.66], [2.27, 7.9, 6.6], [5.14, 7.36, 0.53], [4.76, 0.56, 7.11], [7.27, 3.43, 6.35], [7.77, 10.76, 9.06], [3.25, 2.59, 3.81]], "Y": [[9.83, 4.43, 8.61], [5.92, 2.75, 9.42], [3.32, 6.34, 3.07], [0.33, 7.47, 9.51], [8.35, 8.68, 0.84], [8.95, 3.79, 3.62], [10.65, 10.67, 6.84], [2.29, 3.04, 7.63]]}}, "density": {"method": "The volume that VASP's r²SCAN+rVV10 gave after the learned potential's quench.", "known_error": "It was 4% from the measured density (root mean square) in 45 oxide glasses and dense films.", "g_per_cm3": 7.66}, "thermal_conductivity": {"method": "Calculated by the harmonic theory of Allen and Feldman, in r²SCAN+rVV10 without spin, by our plane-wave PAW DFT code. That relaxed the cell's atoms again at its volume, to 0.003 eV/Å, and found its force constants by perturbation theory, at 500 eV and Γ. They were interpolated to 4×4×4 wavevectors, with the long-ranged forces of the Born charges. A mode's diffusivity sums its couplings to the others by the heat flux, and we gave that sum's delta function a Gaussian's standard deviation of 1.1 meV, which is four spacings of the lower half of the modes. The modes have Bose–Einstein statistics, and the structure is frozen at every temperature. Anharmonicity, the long free paths of sound waves, any electrons' heat and a film's interfaces are left out.", "known_error": "It usually reads low, and it failed its check on films. For about 55 bulk oxide glasses at room temperature, it gave a median 0.8 of the measured value, and 0.65 to 1.1 for eight in ten. About a quarter of those were measured as diffusivities, which we multiplied by our own heat capacities. For 19 oxide and nitride films the median was 0.8 too, but that range was 0.5 to 1.6, and it predicted the changes between one laboratory's films no better than assuming none. In–Zn and In–Ga–Zn oxides read 0.45 to 0.75, and no oxide of Hf or Zr could be checked. Other temperatures are nearly unchecked, and the cold values can be much lower still, as Si₃N₄'s was at 100 K.", "at_300_k_w_per_m_k": 0.777, "along_x_y_and_z_at_300_k_w_per_m_k": [0.792, 0.749, 0.791], "by_temperature_w_per_m_k": {"100 K": 0.407, "150 K": 0.546, "200 K": 0.648, "250 K": 0.723, "300 K": 0.777, "400 K": 0.847, "500 K": 0.887, "600 K": 0.912}}, "dielectric_response": {"method": "Perturbation theory in r²SCAN+rVV10 by our DFT code, on a shifted 2×2×2 mesh, with the ions' part from the harmonic modes at Γ. One soft mode can dominate that part in a cell.", "known_error": "These weren't themselves checked against measurements. In 356 oxide cells both constants were a median 2% above those of a method in VASP, whose static constant erred by about 25% against measured oxides. That one was 1.6 to 1.8 times too high for five of nine films with much La or Zr, and only 0.4 to 0.6 of the four highest measured constants, those of Nb₂O₅, SrTa₂O₆, LaLuO₃ and a bismuth borate.", "electronic_dielectric_constant": 4.16, "static_dielectric_constant": 18.1, "mean_born_charges_e": {"Hf": 5.06, "O": -2.42, "Ta": 5.6, "Y": 4.11}}, "run_times": ["r²SCAN+rVV10 relaxation, perturbation theory with a field and Allen–Feldman sums in our DFT code (99 atoms): 682 s on 16 vCPUs (AMD EPYC)."]}